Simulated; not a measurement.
{"formula": "CdZn4Se4S", "space_group": "Imm2", "property": "point defect", "of": {"defect": "Cd vacancy"}, "method": {"name": "DD-RSH-CAM supercell at one k-point, with the atoms held where r²SCAN left them after a search in PBEsol, and corrected for its size", "program": "VASP 6.6.1, with our DFT code for the band gap and the permittivities, and pydefect 0.10.1 for the correction", "known_error": "This sort of defect wasn't checked systematically, but donors' levels deeper than 0.1 eV were 0.4 eV from measured ones on average, and anion vacancies' 0.2 eV."}, "notes": ["At a charge of 0 or above, the vacancy's holes can bond the anions around it in many ways. So further starting structures brought those anions together, or moved one towards the empty site. The most promising new structures, if any, were also relaxed in r²SCAN, and count where it finds them clearly lower. A still lower one isn't ruled out.", "The remaining notes are on the crystal's structure and ground state.", "The gap in r²SCAN is typically 20 to 30% too narrow, by our tests."], "caution": "Some of these results are doubtful; see the notes after them.", "structure": {"cell": {"a": 4.03, "b": 20.11, "c": 5.722}, "sites": [["Cd", "2a", 0, 0, 0], ["Zn", "4d", 0, 0.203, 0.0213], ["Zn", "4d", 0, 0.4007, 0.0198], ["Se", "4d", 0, 0.105, 0.2758], ["Se", "4d", 0, 0.3016, 0.2743], ["S", "2b", 0, 0.5, 0.2309]], "relaxed_in": "r²SCAN", "starting_structure": "a calculated one from the Materials Project"}, "values": {"host_band_gap_eV": 2.91, "stable_charges": [2, 0, -2], "further_charges_may_be_stable": true, "transition_levels": [{"charges": "+2/0", "above_valence_band_eV": 0.75, "below_conduction_band_eV": 2.16}, {"charges": "0/-2", "above_valence_band_eV": 1.12, "below_conduction_band_eV": 1.79}]}, "ground_state": {"method": "r²SCAN", "program": "our DFT code", "energy_above_hull_meV_per_atom": 13, "magnetic_order": "none"}, "notes_on_the_results": {"notes": ["Charges from +4 to −2 were calculated, in a supercell of 50 atoms whose images lie 9.9 Å apart. There, at one mean-value k-point, away from Γ, VASP relaxed 33 defect structures with PBEsol, and then, with r²SCAN, the best at each charge that the defect held. A relaxation stops, often at its first step in the second functional, once it is predicted to gain under 4 meV more in the first or 8 meV in the second, and that gain is counted. One that runs out of steps may have up to 50 meV left. The size correction (after Kumagai and Oba) uses a static permittivity of 9.5.", "VASP then ran DD-RSH-CAM on five of the defect's structures and on the perfect cell, with the atoms held. Those are the states that were stable in r²SCAN or might become so, and the hybrid hasn't tested any other charge. The valence-band top is the perfect cell's highest level, moved by r²SCAN's step from its k-point to the true top, and the gap of 2.9 eV is DD-RSH-CAM's by our DFT code. DD-RSH-CAM's share of exact exchange falls from 100% at short range to 16% at long range, which is the inverse of the crystal's electronic permittivity, and is half way between at 0.4 Å.", "As the Fermi level rises through the gap, the defect's charge goes from +2 to 0, then −2. (+2/0) lies 0.75 eV above the valence-band top and 2.16 eV below the conduction-band bottom. It takes more than one electron at once, and there the charge +1 lies at most 0.75 eV higher (which is what a free hole adds to the charge of 0), so the size of any negative U isn't known. (0/−2) lies 1.12 eV above the valence-band top and 1.79 eV below the conduction-band bottom. It takes more than one electron at once, but there the charge −1 lies 0.00 eV higher, so near that a negative U isn't shown.", "Counting from the valence-band top, the study from r²SCAN's energies, in HSE06's gap of 2.3 eV, has (+2/−1) unsettled at 0.34 eV; (−1/−2) at 1.02 eV. That puts (−1/−2) 1.28 eV below HSE06's conduction-band bottom. That study's energy at a charge of −1 isn't plain r²SCAN's, whose self-interaction tends to spread a carrier. The trapped hole's energy is taken from its orbital, as calculated in the same structure without that carrier.", "At a charge of −2, its 2 nearest S (at first 2.54 Å away) move about 0.2 Å inwards, and its 2 nearest Se (at first 2.64 Å away) move about 0.25 Å inwards. At a charge of 0, its 2 nearest S (at first 2.54 Å away) move about 0.2 Å inwards, and its 2 nearest Se (at first 2.64 Å away) move about 0.6 Å inwards, and two Se have formed a bond of 2.43 Å. At a charge of +2, one Se atom nearby moves 3.2 Å, into the empty site, and then has 2 S at 2.42 Å and 1 Se at 2.65 Å.", "With self-interaction taken out, the study in r²SCAN traps a hole 1.02 eV from the valence-band top, at a charge of −1. Methods can differ by half an eV or more on such a carrier, even on one structure.", "At a charge of +2 it has in effect become Se on Cd's site beside a vacancy of Se. No barrier to that change was calculated, so a plain vacancy may persist, with other levels. Only the nearest neighbours are listed, so longer bonds may be left out."]}, "run_times": {"this_property": ["Our DFT code, r²SCAN DFPT permittivity and Born charges with their ground state (10 atoms, 60 k-points, 405-point k-mesh for the density and further k-points of its own for the field's response): 77 s on 16 vCPUs (AMD EPYC).", "Our DFT code, RPA@r²SCAN dielectric matrix at one q-point with its ground state (10 atoms, 9 k-points, 967 empty bands, 150 eV screening cutoff): 58 s on 16 vCPUs (AMD EPYC).", "Our DFT code, DD-RSH-CAM single point (10 atoms, 48 k-points): 68 s on 16 vCPUs (AMD EPYC).", "Our DFT code, r²SCAN single point (10 atoms, 40 k-points): 6 s on 4 vCPUs (AMD EPYC 9R45).", "Our DFT code, HSE06 single point (10 atoms, 48 k-points): 54 s on 16 vCPUs (Intel Xeon).", "Our DFT code, r²SCAN single point with band energies (10 atoms, 100 k-points, bands at 4 k-points): 33 s on 4 vCPUs (Intel Xeon Platinum 8259CL).", "Our DFT code, r²SCAN DFPT Γ-point phonons, permittivity and Born charges with their ground state (10 atoms, 60 k-points, 405-point k-mesh for the density and further k-points of its own for the field's response): 6.5 min on 4 vCPUs (Intel Xeon 6975P-C).", "pydefect, finite-size charge corrections, 41 runs: 2 to 4 s each on 4 vCPUs (AMD EPYC), summing to 1.7 min.", "Its runs, timed or not, include those on the perfect crystal, and the semilocal search for the defect's structures."]}}